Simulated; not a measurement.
{"formula": "Cu2ZnGeS4", "space_group": "Pmn2_1", "property": "point defect", "of": {"defect": "Pm on Cu's site"}, "method": {"name": "HSE06 supercell at one k-point, with the atoms held where r²SCAN left them after a search in PBEsol, and corrected for its size, with the 4f electrons of Pm held in the core, as many as Pm³⁺ has", "program": "VASP 6.6.1, with our DFT code for the band gap and the permittivities, and pydefect 0.10.1 for the correction", "known_error": "This sort of defect wasn't checked systematically, but donors' levels deeper than 0.1 eV were 0.3 eV from measured ones on average, and anion vacancies' 0.5 eV; any level at which the 4f shell of Pm gains or loses an electron is missing, and so is any charge that needs one."}, "notes": ["Charges from +2 to 0 were calculated, in a supercell of 64 atoms whose images lie 11.6 Å apart. There, at one mean-value k-point, away from Γ, VASP relaxed nine defect structures with PBEsol, and then, with r²SCAN, the best at each charge that the defect held. A relaxation stops, often at its first step in the second functional, once it is predicted to gain under 4 meV more in the first or 8 meV in the second, and that gain is counted. One that runs out of steps may have up to 50 meV left. The size correction (after Kumagai and Oba) uses a static permittivity of 9.3 to 10.2 by axis.", "Only the nearest neighbours are listed, so longer bonds may be left out.", "The remaining notes are on the crystal's structure and ground state.", "A real form can lie above another if it is made at high pressure or temperature. DFT can also misrank two forms, as r²SCAN puts rutile above anatase, and hcp Co above bcc.", "r²SCAN puts Cu's and Ag's filled d levels too high, so such a compound's gap is typically 0.6 to 1.1 eV too narrow, and can close."], "caution": "Some of these results are doubtful; see the notes after them.", "structure": {"cell": {"a": 7.414, "b": 6.482, "c": 6.17}, "sites": [["Cu", "4b", 0.2492, 0.17, 0], ["Zn", "2a", 0, 0.3437, 0.4924], ["Ge", "2a", 0, 0.6672, 0.9924], ["S", "2a", 0, 0.341, 0.8723], ["S", "2a", 0, 0.678, 0.3571], ["S", "4b", 0.2441, 0.8379, 0.8686]], "relaxed_in": "r²SCAN", "starting_structure": "a calculated one from the Materials Project"}, "values": {"host_band_gap_eV": 1.77, "stable_charges": [2, 0], "further_charges_may_be_stable": true, "transition_levels": [{"charges": "+2/0", "above_valence_band_eV": 1.0, "below_conduction_band_eV": 0.77}]}, "ground_state": {"method": "r²SCAN", "program": "our DFT code", "energy_above_hull_meV_per_atom": 6, "magnetic_order": "none"}, "notes_on_the_results": {"notes": ["VASP then ran HSE06 on three of the defect's structures and on the perfect cell, with the atoms held. Those are the states that were stable in r²SCAN or might become so, and the hybrid hasn't tested any other charge. The valence-band top is the perfect cell's highest level, moved by r²SCAN's step from its k-point to the true top, and the gap of 1.8 eV is HSE06's by our DFT code.", "As the Fermi level rises through the gap, the defect's charge goes from +2 to 0. (+2/0) lies 1.00 eV above the valence-band top and 0.77 eV below the conduction-band bottom. It takes more than one electron at once (negative U), and there the charge +1 lies 0.14 eV higher. No negative state was found to be stable in the gap.", "Counting from the valence-band top, the study from r²SCAN's energies, in the same gap, has (+2/0) at 0.94 eV.", "At a charge of +2, it has 4 S at 2.61 to 2.69 Å, where Cu had 4 S at 2.28 to 2.30 Å, and lies 0.3 Å off the site. At a charge of 0, it has 5 S at 2.58 to 2.97 Å, where Cu had 4 S at 2.28 to 2.30 Å, and lies 0.6 Å off the site, and one S atom has moved 0.9 Å towards the defect's site.", "At a charge of 0, HSE06 leaves a force of 0.7 eV/Å, net of any in the perfect cell, on an atom, so that state might gain up to some tenths of an eV by relaxing.", "The 4f electrons of Pm are held in the core, so any band edge, level or trapping that they would bring is left out. No run was made at a negative charge, since the search stops where PBEsol shows no level of the defect's own for more electrons, so such a state isn't ruled out.", "The remaining notes are on the crystal's structure and ground state.", "The crystal lies 6 meV per atom above another structure of this formula, one from our own calculations in space group I-4."]}, "run_times": {"this_property": ["Our DFT code, r²SCAN single point (16 atoms, 36 k-points): 16 s on 4 vCPUs (AMD EPYC).", "Our DFT code, HSE06 single point with band energies (16 atoms, 54 k-points, bands at 1 k-point): 2.0 min on 16 vCPUs (AMD EPYC).", "Our DFT code, r²SCAN single point with band energies (16 atoms, 64 k-points, bands at 4 k-points): 22 s on 4 vCPUs (AMD EPYC).", "Our DFT code, r²SCAN DFPT Γ-point phonons, permittivity and Born charges with their ground state (16 atoms, 96 k-points, 294-point k-mesh for the density and further k-points of its own for the field's response): 3.4 min on 16 vCPUs (AMD EPYC).", "pydefect, finite-size charge corrections, 12 runs: 2 to 3 s each on 4 vCPUs, summing to 27 s.", "Its runs, timed or not, include those on the perfect crystal, and the semilocal search for the defect's structures."]}}